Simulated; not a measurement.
{"formula": "TiOs", "space_group": "Pm-3m", "property": "formation and cohesive energy", "units": {"formation energy": "eV per atom", "cohesive energy": "eV per atom"}, "notes": ["The measured volume is a single paper's, mostly at room temperature, and other papers' can differ from it by 1 or 2%.", "These energies are for 0 K, without zero-point motion, and without spin–orbit coupling unless their method names it.", "The starting structure is a measured one from the Crystallography Open Database, with 2 atoms in the primitive cell.", "A method without structure_from relaxed the crystal itself. Its time sums all of its runs on this crystal, with any search of magnetic orders. A method with structure_from starts from that ground state, whose runs its time leaves out, and so does one with relaxed_again_from, which then relaxes the crystal by its own method. Runs on elements and free atoms, which many crystals share, are mostly left out too. Machines differ, so like runs' times can differ severalfold. K-points are counted before symmetry."], "calculated": {"learned potentials": [{"method": "MACE-MPA-0 (a learned potential that was trained on PBE), at its own relaxed structure and not DFT's", "program": "UPET 0.3.1; MACE 0.3.16; ASE 3.30", "values": {"formation energy": -0.714}, "vCPU_hours": 0.17, "longest_run": "The learned potentials MACE-MPA-0, PET-MAD, PET-OMat and PET-OMATPES, relaxation in each (2 atoms): 41 s on 4 vCPUs (AMD EPYC)", "time_is_shared_with": ["PET-MAD", "PET-OMATPES", "PET-OMat"]}, {"method": "PET-MAD (a learned potential that was trained on r²SCAN), at its own relaxed structure and not DFT's", "program": "UPET 0.3.1; MACE 0.3.16; ASE 3.30", "values": {"formation energy": -0.828}, "vCPU_hours": 0.17, "longest_run": "The learned potentials MACE-MPA-0, PET-MAD, PET-OMat and PET-OMATPES, relaxation in each (2 atoms): 41 s on 4 vCPUs (AMD EPYC)", "time_is_shared_with": ["PET-OMATPES", "PET-OMat", "MACE-MPA-0"]}, {"method": "PET-OMat (a learned potential that was trained on PBE), at its own relaxed structure and not DFT's", "program": "UPET 0.3.1; MACE 0.3.16; ASE 3.30", "values": {"formation energy": -0.723}, "vCPU_hours": 0.17, "longest_run": "The learned potentials MACE-MPA-0, PET-MAD, PET-OMat and PET-OMATPES, relaxation in each (2 atoms): 41 s on 4 vCPUs (AMD EPYC)", "time_is_shared_with": ["PET-MAD", "PET-OMATPES", "MACE-MPA-0"]}, {"method": "PET-OMATPES (a learned potential that was trained on r²SCAN), at its own relaxed structure and not DFT's", "program": "UPET 0.3.1; MACE 0.3.16; ASE 3.30", "values": {"formation energy": -0.841}, "vCPU_hours": 0.17, "longest_run": "The learned potentials MACE-MPA-0, PET-MAD, PET-OMat and PET-OMATPES, relaxation in each (2 atoms): 41 s on 4 vCPUs (AMD EPYC)", "time_is_shared_with": ["PET-MAD", "PET-OMat", "MACE-MPA-0"]}], "the local density approximation": [{"method": "LDA", "program": "our DFT code", "notes": ["Its PAW files were made for PBE, and in tests two programs' LDA formation energies typically differed by 0.01 eV per atom, and by 0.02 in oxides."], "values": {"formation energy": -0.713}, "volume_above_measured_percent": -3.9, "vCPU_hours": 0.046, "longest_run": "Our DFT code, LDA relaxation (2 atoms, 8,788 k-points, 4 steps): 11 s on 4 vCPUs (Intel Xeon)"}], "GGAs": [{"method": "AM05", "program": "VASP 6.6.1", "values": {"formation energy": -0.679}, "volume_above_measured_percent": -2.3}, {"method": "BLYP", "program": "our DFT code", "values": {"formation energy": -0.761}, "volume_above_measured_percent": 5.2, "vCPU_hours": 0.051, "longest_run": "Our DFT code, BLYP relaxation (2 atoms, 6,912 k-points, 4 steps): 12 s on 4 vCPUs (Intel Xeon)"}, {"method": "PBE", "program": "VASP 6.6.1", "values": {"formation energy": -0.707}, "volume_above_measured_percent": 1.4}, {"method": "PBE", "program": "our DFT code", "values": {"formation energy": -0.703}, "volume_above_measured_percent": 1.4, "vCPU_hours": 0.049, "longest_run": "Our DFT code, PBE single point with band energies (2 atoms, 1,458 k-points, bands at 231 k-points): 10 s on 4 vCPUs (Intel Xeon)"}, {"method": "PBEsol", "program": "our DFT code", "values": {"formation energy": -0.699}, "volume_above_measured_percent": -1.8, "vCPU_hours": 0.048, "longest_run": "Our DFT code, PBEsol relaxation (2 atoms, 6,750 k-points, 4 steps): 9 s on 4 vCPUs (Intel Xeon)"}, {"method": "PBEsol", "program": "VASP 6.6.1", "values": {"formation energy": -0.702}, "volume_above_measured_percent": -1.8}, {"method": "revPBE", "program": "our DFT code", "values": {"formation energy": -0.694}, "volume_above_measured_percent": 2.6, "vCPU_hours": 0.053, "longest_run": "Our DFT code, revPBE relaxation (2 atoms, 6,750 k-points, 4 steps): 11 s on 4 vCPUs (Intel Xeon)"}, {"method": "RPBE", "program": "our DFT code", "values": {"formation energy": -0.69}, "volume_above_measured_percent": 3.1, "vCPU_hours": 0.049, "longest_run": "Our DFT code, RPBE single point with band energies (2 atoms, 1,458 k-points, bands at 231 k-points): 11 s on 4 vCPUs (Intel Xeon)"}], "GGAs with dispersion forces": [{"method": "BEEF-vdW", "program": "VASP 6.6.1", "values": {"formation energy": -0.709}, "volume_above_measured_percent": 1.7}, {"method": "optB86b-vdW", "program": "VASP 6.6.1", "values": {"formation energy": -0.724}, "volume_above_measured_percent": -0.3}, {"method": "optB88-vdW", "program": "VASP 6.6.1", "values": {"formation energy": -0.753}, "volume_above_measured_percent": 1.1}, {"method": "PBE+D3", "program": "our DFT code", "values": {"formation energy": -0.728}, "volume_above_measured_percent": -1.6, "vCPU_hours": 0.044, "longest_run": "Our DFT code, PBE+D3 relaxation (2 atoms, 3,456 k-points, 5 steps): 8 s on 4 vCPUs (Intel Xeon)"}, {"method": "rev-vdW-DF2", "program": "VASP 6.6.1", "values": {"formation energy": -0.72}, "volume_above_measured_percent": -0.2}, {"method": "revPBE+D3", "program": "our DFT code", "values": {"formation energy": -0.745}, "volume_above_measured_percent": -2.9, "vCPU_hours": 0.054, "longest_run": "Our DFT code, revPBE+D3 relaxation (2 atoms, 8,788 k-points, 4 steps): 13 s on 4 vCPUs (Intel Xeon)"}, {"method": "rVV10", "program": "VASP 6.6.1", "values": {"formation energy": -0.714}, "volume_above_measured_percent": 3.4}, {"method": "vdW-DF-cx", "program": "VASP 6.6.1", "values": {"formation energy": -0.716}, "volume_above_measured_percent": -1.4}, {"method": "vdW-DF2", "program": "VASP 6.6.1", "values": {"formation energy": -0.751}, "volume_above_measured_percent": 7.6}, {"method": "vdW-DF3-opt2", "program": "VASP 6.6.1", "values": {"formation energy": -0.72}, "volume_above_measured_percent": -0.5}, {"method": "BEEF-vdW, with its ensemble's spread", "program": "VASP 6.6.1", "relaxed_again_from": "r²SCAN", "uncertainty_of_the_calculation": {"formation energy": 0.08}, "values": {"formation energy": -0.709}}], "meta-GGAs": [{"method": "LAK", "program": "VASP 6.6.1", "values": {"formation energy": -0.859}, "volume_above_measured_percent": 2.9, "notes_on_the_results": {"notes": ["Its formation energy is from ω-Ti (space group P6/mmm, ferrimagnetic in LAK, unlike the real metal; LAK puts this form 16 meV per atom lower than hcp Ti) and hcp Os (space group P6_3/mmc)."]}}, {"method": "MS2", "program": "VASP 6.6.1", "values": {"formation energy": -0.728}, "volume_above_measured_percent": -1.1}, {"method": "OFR2", "program": "VASP 6.6.1", "notes": ["In our tests this functional took one or more elements, which it isn't run on, to energies that seem too low by over 0.1 eV per atom. A compound could do the same."], "values": {"formation energy": -0.766}, "volume_above_measured_percent": -1.2}, {"method": "revTPSS", "program": "VASP 6.6.1", "notes": ["In our tests this functional took one or more elements, which it isn't run on, to energies that seem too low by over 0.1 eV per atom. A compound could do the same."], "values": {"formation energy": -0.708}, "volume_above_measured_percent": -1.3}, {"method": "r²SCAN", "program": "our DFT code", "values": {"formation energy": -0.806, "cohesive energy": 7.21}, "volume_above_measured_percent": 0.1, "vCPU_hours": 0.063, "longest_run": "Our DFT code, r²SCAN relaxation (2 atoms, 6,750 k-points, 4 steps): 13 s on 4 vCPUs (Intel Xeon)"}, {"method": "r²SCAN", "program": "VASP 6.6.1", "values": {"formation energy": -0.812, "cohesive energy": 7.17}, "volume_above_measured_percent": 0.0}, {"method": "r²SCAN", "program": "ABINIT 10.8.3", "values": {"formation energy": -0.82}, "volume_above_measured_percent": 0.4}, {"method": "r²SCAN+D3", "program": "our DFT code", "values": {"formation energy": -0.82}, "volume_above_measured_percent": -1.3, "vCPU_hours": 0.052, "longest_run": "Our DFT code, r²SCAN+D3 relaxation (2 atoms, 6,750 k-points, 4 steps): 10 s on 4 vCPUs (Intel Xeon)"}, {"method": "r²SCAN+D4", "program": "our DFT code", "values": {"formation energy": -0.812}, "volume_above_measured_percent": -0.5, "vCPU_hours": 0.057, "longest_run": "Our DFT code, r²SCAN+D4 relaxation (2 atoms, 6,750 k-points, 4 steps): 12 s on 4 vCPUs (Intel Xeon)"}, {"method": "r²SCAN+rVV10", "program": "our DFT code", "values": {"formation energy": -0.798, "cohesive energy": 7.55}, "volume_above_measured_percent": -0.7, "vCPU_hours": 0.067, "longest_run": "Our DFT code, r²SCAN+rVV10 relaxation (2 atoms, 6,750 k-points, 4 steps): 12 s on 4 vCPUs (Intel Xeon)", "notes_on_the_results": {"notes": ["Its formation energy is from ω-Ti (space group P6/mmm, lower in r²SCAN+rVV10 than its usual form) and hcp Os (space group P6_3/mmc)."]}}, {"method": "r²SCAN-L", "program": "VASP 6.6.1", "notes": ["In our tests this functional took one or more elements, which it isn't run on, to energies that seem too low by over 0.1 eV per atom. A compound could do the same."], "values": {"formation energy": -0.769}, "volume_above_measured_percent": 0.9}, {"method": "SCAN", "program": "VASP 6.6.1", "values": {"formation energy": -0.894}, "volume_above_measured_percent": -1.4, "notes_on_the_results": {"notes": ["Its formation energy is from ω-Ti (space group P6/mmm, ferrimagnetic in SCAN, unlike the real metal; SCAN puts this form 27 meV per atom lower than hcp Ti) and hcp Os (space group P6_3/mmc)."]}}, {"method": "r²SCAN+rVV10, corrected for spin–orbit coupling", "program": "our DFT code", "structure_from": "r²SCAN+rVV10", "spin_orbit_shift_from": {"formation energy": "r²SCAN+rVV10+SOC in our DFT code"}, "values": {"formation energy": -0.788}, "vCPU_hours": 0.013, "longest_run": "Our DFT code, r²SCAN+rVV10+SOC single point with density of states (2 atoms, 4,394 k-points): 12 s on 4 vCPUs (Intel Xeon)", "notes_on_the_results": {"notes": ["Its formation energy is from ω-Ti (space group P6/mmm, lower in r²SCAN+rVV10 than its usual form) and hcp Os (space group P6_3/mmc)."]}}, {"method": "r²SCAN, corrected for spin–orbit coupling", "program": "our DFT code", "structure_from": "r²SCAN", "spin_orbit_shift_from": {"formation energy": "r²SCAN+SOC in our DFT code"}, "values": {"formation energy": -0.796}, "vCPU_hours": 0.012, "longest_run": "Our DFT code, r²SCAN+SOC single point with density of states (2 atoms, 4,394 k-points): 11 s on 4 vCPUs (Intel Xeon)"}], "hybrid functionals": [{"method": "HSE06", "program": "our DFT code", "values": {"formation energy": -0.913}, "volume_above_measured_percent": -0.8, "vCPU_hours": 1.5, "longest_run": "Our DFT code, HSE06 relaxation (2 atoms, 1,458 k-points, 4 steps): 2.4 min on 16 vCPUs (AMD EPYC)", "notes_on_the_results": {"notes": ["Its formation energy is from ω-Ti (space group P6/mmm, ferrimagnetic in the lowest state that our search found in HSE06, unlike the real metal; HSE06 puts this form 38 meV per atom lower than hcp Ti) and hcp Os (space group P6_3/mmc)."]}}, {"method": "HSE06", "program": "VASP 6.6.1", "values": {"formation energy": -0.913}, "volume_above_measured_percent": -1.0, "notes_on_the_results": {"notes": ["Its formation energy is from ω-Ti (space group P6/mmm, antiferromagnetic in the lowest state that our search found in HSE06, unlike the real metal; HSE06 puts this form 54 meV per atom lower than hcp Ti) and hcp Os (space group P6_3/mmc)."]}}, {"method": "HSE06+D3", "program": "our DFT code", "values": {"formation energy": -0.957}, "volume_above_measured_percent": -4.5, "vCPU_hours": 1.1, "longest_run": "Our DFT code, HSE06+D3 relaxation (2 atoms, 1,458 k-points, 5 steps): 83 s on 16 vCPUs (AMD EPYC)", "notes_on_the_results": {"notes": ["Its formation energy is from ω-Ti (space group P6/mmm, ferrimagnetic in the lowest state that our search found in HSE06+D3, unlike the real metal; HSE06+D3 puts this form 37 meV per atom lower than hcp Ti) and hcp Os (space group P6_3/mmc)."]}}, {"method": "HSEsol", "program": "our DFT code", "values": {"formation energy": -0.921}, "volume_above_measured_percent": -2.7, "vCPU_hours": 0.95, "longest_run": "Our DFT code, HSEsol relaxation (2 atoms, 1,458 k-points, 5 steps): 81 s on 16 vCPUs (AMD EPYC)", "notes_on_the_results": {"notes": ["Its formation energy is from ω-Ti (space group P6/mmm, ferrimagnetic in the lowest state that our search found in HSEsol, unlike the real metal; HSEsol puts this form 27 meV per atom lower than hcp Ti) and hcp Os (space group P6_3/mmc)."]}}, {"method": "r²SCAN0", "program": "our DFT code", "values": {"formation energy": -1.013}, "volume_above_measured_percent": -1.2, "vCPU_hours": 1.2, "longest_run": "Our DFT code, r²SCAN0 relaxation (2 atoms, 1,458 k-points, 5 steps): 87 s on 16 vCPUs (AMD EPYC)", "notes_on_the_results": {"notes": ["Its formation energy is from ω-Ti (space group P6/mmm, ferrimagnetic in the lowest state that our search found in r²SCAN0, unlike the real metal; r²SCAN0 puts this form 99 meV per atom lower than hcp Ti) and hcp Os (space group P6_3/mmc)."]}}, {"method": "HSE06, corrected for spin–orbit coupling", "program": "our DFT code", "structure_from": "HSE06", "spin_orbit_shift_from": {"formation energy": "r²SCAN+SOC in our DFT code"}, "values": {"formation energy": -0.903}, "vCPU_hours": 0.011, "longest_run": "Our DFT code, r²SCAN+SOC single point with density of states (2 atoms, 4,394 k-points): 10 s on 4 vCPUs (Intel Xeon)", "notes_on_the_results": {"notes": ["Its formation energy is from ω-Ti (space group P6/mmm, ferrimagnetic in the lowest state that our search found in HSE06, unlike the real metal; HSE06 puts this form 38 meV per atom lower than hcp Ti) and hcp Os (space group P6_3/mmc)."]}}], "the RPA": [{"method": "RPA", "program": "VASP 6.6.1", "structure_from": "r²SCAN", "qualified_as": {"formation energy": "from hcp Ti"}, "uncertainty_of_the_calculation": {"formation energy": 0.03, "cohesive energy": 0.43}, "notes": ["The RPA's orbitals, r²SCAN's and not PBEsol's, were chosen here partly because they matched measured energies and volumes slightly better, in tests that may have included this crystal."], "values": {"formation energy": -0.71, "cohesive energy": 7.35}}]}, "without_a_value": [{"methods": ["AFQMC on cohesion, on r²SCAN in our DFT code"], "why": "Our set-up doesn't run it: As it's set up here, AFQMC walks closed shells at one k-point, so it takes only an insulator without moments, and this crystal isn't one."}, {"methods": ["diffusion Monte Carlo on cohesion, on r²SCAN in our DFT code"], "why": "Our set-up doesn't run it: This tool has no energy for a free atom of Os."}], "notes_on_the_results": {"notes_on_several_methods": [{"methods": ["r²SCAN", "r²SCAN, corrected for spin–orbit coupling"], "note": "Its formation energy is from ω-Ti (space group P6/mmm, lower in r²SCAN than its usual form) and hcp Os (space group P6_3/mmc)."}]}}